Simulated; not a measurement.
{"case": "Pt in place of Ti at the interface of C49-TiSi₂(021) on Si(110)", "method": "The results below are calculated by density functional theory, and not measured. Each follows the name of its functional. The learned potential PET-MAD relaxed 231 starting structures. From its lowest and undistorted sites, r²SCAN in our DFT code (PAW, 500 eV, Gaussian smearing of 0.1 eV) relaxed 23 to 0.02 eV/Å on a shifted 3×3 k-mesh, and gave the listed sites' values on 5×5. The slab has a dipole correction. Its two ends are held, at the distance that PET-MAD's relaxation or else the clean cell gave, unless r²SCAN's stress across it was over 0.3 GPa and so reset that. HSE06, also in our DFT code, ran on the whole cell at r²SCAN's structures. Its value is its difference from r²SCAN on 3×3, added to r²SCAN's. Taking that on 2×2 instead moves the energies and shifts that are given by up to 0.02 eV. For 4 of HSE06's sites our DFT code warned that a state with a gap or unpaired electrons might lie lower, which wasn't pursued. Band edges are the bulk crystal's in the same functional, placed in the cell by the potential at its atoms. For the lower density, only each region's lowest site, and any undistorted rival of a distorted one, were relaxed again by r²SCAN in a wider cell, with spin where they had it and values on 2×3. The meshes leave a change of under about 0.03 eV between the densities unresolved. A site has spin only where a moment is given. Nothing has spin–orbit coupling.", "check_against_measurements": "This method failed its check against measurements: r²SCAN missed 14 segregation and partition energies at silicides and germanides by 0.46 eV (root mean square), against 0.28 eV for guessing zero, though nearly all of those rest on one study each and about half weren't at equilibrium. Its shifts at the lowest site missed 22 measured changes in the effective barrier, mostly at unknown densities of dopant, by 0.26 eV, against 0.29 eV for guessing no change, and had the right sign for only 11 of the 15 that were 0.1 eV or more. No measurement tested the segregation energy from the semiconductor's interior, which site is lowest, the barriers themselves, or any value in HSE06 or at the lower density.", "numerical_checks": "In 24 cases at contacts, r²SCAN single points in VASP came within 0.08 eV of our DFT code's for one segregation energy each and any shift, and a finer k-mesh moved those by up to 0.04 eV. A longer search found no lower site for that energy but for a form of Se in Si that only a dense sheet can take. A slab thinner by a fifth moved four dopants' energies at one contact by up to 0.07 eV from the semiconductor's interior and 0.13 eV from the metal's.", "limits": "This is one ordered interface at 0 K, with one dopant atom in each cell. It has no steps, dislocations, vacancies, clusters or second phases, which can dominate a real sample, and nothing tests whether so much of the dopant would dissolve.", "interface": "Calculated figures here are r²SCAN's, unless another method is named. C49-TiSi₂ (space group Cmcm, with a = 3.53, b = 13.52 and c = 3.57 Å before straining) is laid with its (021) face on Si(110), and its [−1 0 0] direction along the semiconductor's [0 0 1]. The semiconductor has r²SCAN's own lattice, and the contact is strained to fit it, by +2.9% along that direction and +0.8% across it. That leaves it under a mean tension of 3.5 GPa, which a relaxed film lacks. That stress lowers a dopant's energy inside the contact by about 0.11 eV for each 5 Å³ that it adds, and does the opposite for one that shrinks the crystal. This orientation was picked because it fits a small cell, and needn't be the one in which a real film grows. The Si ends in a plane of 8 Si. The next plane has 1 Si, and the one over it 3 Si. The bonds from the semiconductor to the contact, up to 1.2 times the sum of the covalent radii, are 12 Si–Ti of 2.58 to 3.14 Å and 5 Si–Si of 2.30 to 2.45 Å. The slab has 29 Å of the semiconductor under 16 Å of the contact. The contact's far face is held on the strained crystal's sites, and is bare. Hydrogen closes every bond of the semiconductor's far face. The learned potential PET-MAD searched over where each crystal ends and how the two lie, with single atoms of Ti and Si added or removed, and r²SCAN relaxed 10 of its lowest structures. The lowest of those was taken. Short anneals with that potential then found no lower arrangement of the same atoms. The search may have missed a lower structure, and kept only abrupt ones, so any mixing or further reaction of the two crystals is left out. The structure wasn't compared with a measured one.", "definitions": "The segregation energy is that of the cell with Pt on the lowest site found at the interface, less that with it on the lowest found in one side's interior, both in place of Ti. It is negative where the dopant prefers the interface, which reaches from about 3.8 Å under the boundary to 3.2 Å over it. The boundary is the height at which Si, below, meets C49-TiSi₂. The energies in sites count from that lowest site at the interface. Every cell is neutral and has one dopant, so in an interior too the dopants form a sheet. Its carriers can pass to the other side, 1 to 2 nm away, so that reference isn't a bulk crystal's at a set Fermi level. The shift is the doped cell's barrier for electrons less the clean cell's, from the electrostatic potential at the deep atoms of each side, so that it includes any band bending in the first 1 to 2 nm. The barrier for holes changes by as much the other way. A barrier lies between the Fermi level and a band edge of bulk Si, and is negative where the Fermi level is in that band. Pt was also tried in place of Si or as an interstitial, with DFT only where the potential put that near the lowest. Sites that replace different atoms are compared at the chemical potentials that the crystals Si and TiSi₂ set.", "warnings": ["In r²SCAN the fit leaves C49-TiSi₂ under a mean tension of 3.5 GPa, which can move a misfitting dopant's energy there by tenths of an eV from a relaxed film's.", "Some of these results are doubtful; see the notes after them."], "dopant_density_in_1e14_per_cm2": 1.19, "segregation_energy_eV": {"from the interior of C49-TiSi₂": {"r2SCAN": -1.84, "HSE06": -1.84}}, "electron_barrier_shift_eV": {"r2SCAN": -0.04, "HSE06": -0.05}, "lowest_site_at_the_interface": {"relaxed_in": "r2SCAN", "place": "the third atomic layer of C49-TiSi₂", "sort": "in place of Ti", "height_over_the_boundary_A": 1.6, "neighbours": "8 Si at 2.48 to 2.85 Å", "replaces_atom": 165}, "barriers_eV": {"r2SCAN": {"clean": {"for electrons": 0.41, "for holes": 0.37}, "doped": {"for electrons": 0.37, "for holes": 0.41}}, "HSE06": {"clean": {"for electrons": 0.56, "for holes": 0.59}, "doped": {"for electrons": 0.51, "for holes": 0.64}}}, "at_a_lower_density_in_r2SCAN": {"dopant_density_in_1e14_per_cm2": 0.6, "segregation_energy_eV": {"from the interior of C49-TiSi₂": -1.81}, "electron_barrier_shift_eV": -0.01, "neighbours_at_the_interface": "8 Si at 2.46 to 2.90 Å and 1 Ti at 3.53 Å"}, "over_all_sorts_of_site_in_r2SCAN": {"lowest_sort": {"at the interface": "in place of Si", "inside Si": "in place of Si", "inside C49-TiSi₂": "in place of Si"}, "segregation_energy_eV": {"from the interior of Si": -1.82, "from the interior of C49-TiSi₂": -0.62}, "electron_barrier_shift_eV": 0.07}, "sites": [{"relaxed_in": "r2SCAN", "place": "the interior of Si", "sort": "in place of Si", "height_over_the_boundary_A": -16.2, "neighbours": "4 Si at 2.34 Å", "replaces_atom": 59, "counts_as_the_interface": false, "energy_eV": {"r2SCAN": 1.32}}, {"relaxed_in": "r2SCAN", "place": "the first atomic layer of Si", "sort": "in place of Si", "height_over_the_boundary_A": -0.1, "neighbours": "5 Si at 2.40 to 3.09 Å and 4 Ti at 2.88 to 3.35 Å", "replaces_atom": 117, "moved_off_that_site_A": 0.6, "counts_as_the_interface": true, "energy_eV": {"r2SCAN": -0.5, "HSE06": -0.43}, "electron_barrier_shift_eV": {"r2SCAN": 0.07, "HSE06": 0.11}}, {"relaxed_in": "r2SCAN", "place": "the interface", "sort": "as an interstitial", "height_over_the_boundary_A": 0.3, "neighbours": "4 Si at 2.37 to 2.96 Å and 4 Ti at 2.61 to 3.11 Å", "counts_as_the_interface": true, "energy_eV": {"r2SCAN": -0.47}, "electron_barrier_shift_eV": {"r2SCAN": 0.0}}, {"relaxed_in": "r2SCAN", "place": "the third atomic layer of C49-TiSi₂", "sort": "in place of Ti", "height_over_the_boundary_A": 1.0, "neighbours": "6 Si at 2.28 to 2.74 Å and 1 Ti at 3.18 Å", "replaces_atom": 166, "moved_off_that_site_A": 1.0, "counts_as_the_interface": true, "energy_eV": {"r2SCAN": 0.64}, "electron_barrier_shift_eV": {"r2SCAN": -0.04}}, {"relaxed_in": "r2SCAN", "place": "the third atomic layer of C49-TiSi₂", "sort": "in place of Ti", "height_over_the_boundary_A": 1.3, "neighbours": "7 Si at 2.39 to 3.32 Å and 3 Ti at 2.84 to 3.39 Å", "replaces_atom": 142, "moved_off_that_site_A": 0.8, "largest_move_of_another_atom_A": 0.7, "counts_as_the_interface": true, "energy_eV": {"r2SCAN": 0.25}, "electron_barrier_shift_eV": {"r2SCAN": -0.01}}, {"relaxed_in": "r2SCAN", "place": "the third atomic layer of C49-TiSi₂", "sort": "in place of Ti", "height_over_the_boundary_A": 1.6, "neighbours": "8 Si at 2.48 to 2.85 Å", "replaces_atom": 165, "counts_as_the_interface": true, "energy_eV": {"r2SCAN": 0.0, "HSE06": 0.0}, "electron_barrier_shift_eV": {"r2SCAN": -0.04, "HSE06": -0.05}}, {"relaxed_in": "r2SCAN", "place": "the third atomic layer of C49-TiSi₂", "sort": "in place of Ti", "height_over_the_boundary_A": 2.1, "neighbours": "6 Si at 2.33 to 2.64 Å and 2 Ti at 3.06 to 3.26 Å", "replaces_atom": 141, "moved_off_that_site_A": 0.8, "counts_as_the_interface": true, "energy_eV": {"r2SCAN": 0.1, "HSE06": 0.13}, "electron_barrier_shift_eV": {"r2SCAN": 0.17, "HSE06": 0.21}}, {"relaxed_in": "r2SCAN", "place": "the interior of C49-TiSi₂", "sort": "in place of Ti", "height_over_the_boundary_A": 7.5, "neighbours": "9 Si at 2.35 to 3.26 Å and 2 Ti at 3.20 to 3.32 Å", "replaces_atom": 177, "moved_off_that_site_A": 0.7, "counts_as_the_interface": false, "energy_eV": {"r2SCAN": 1.9}}, {"relaxed_in": "r2SCAN", "place": "the interior of C49-TiSi₂", "sort": "in place of Ti", "height_over_the_boundary_A": 8.3, "neighbours": "8 Si at 2.34 to 3.03 Å and 2 Ti at 3.16 to 3.23 Å", "replaces_atom": 177, "moved_off_that_site_A": 0.8, "counts_as_the_interface": false, "energy_eV": {"r2SCAN": 1.84, "HSE06": 1.84}}, {"relaxed_in": "r2SCAN", "place": "the interior of C49-TiSi₂", "sort": "in place of Si", "height_over_the_boundary_A": 8.6, "neighbours": "4 Si at 2.50 to 2.51 Å and 4 Ti at 2.73 to 2.80 Å", "replaces_atom": 198, "counts_as_the_interface": false, "energy_eV": {"r2SCAN": 0.11}}, {"relaxed_in": "r2SCAN", "place": "the interior of C49-TiSi₂", "sort": "in place of Si", "height_over_the_boundary_A": 10.2, "neighbours": "4 Si at 2.50 to 2.51 Å and 4 Ti at 2.76 to 2.79 Å", "replaces_atom": 186, "counts_as_the_interface": false, "energy_eV": {"r2SCAN": 0.19}}], "change_in_an_electrons_potential_energy": {"about": "In r²SCAN, with the dopant on that lowest site: the median over the other atoms in slices of 4 Å, against the deep atoms of Si.", "height_over_the_boundary_A": [-30, -27, -22, -17, -13, -9, -6, -2, 2, 6, 10, 14, 16], "eV": [0.0, 0.0, 0.0, 0.0, 0.0, 0.0, -0.01, -0.02, 0.01, 0.03, 0.04, 0.05, 0.05]}, "structures": {"about": "Cartesian positions in Å, both relaxed in r²SCAN. The doped one has the lowest site at the interface, and began from PET-MAD's relaxed structure. Atoms count from 1.", "cell": [[7.6993, 5.4442, 0.0], [-7.6993, 5.4442, 0.0], [0.0, 0.0, 60.3723]], "boundary_z": 37.36, "held_atoms": [1, 2, 3, 4, 13, 14, 15, 16, 25, 26, 27, 28, 37, 38, 39, 40, 49, 50, 51, 52, 53, 54, 55, 56, 190, 191, 193, 194, 208, 209, 211, 212, 226, 227, 229, 230], "clean": ["Si -1.937 8.172 7.717", "Si -3.861 4.068 7.717", "Si 7.688 5.440 9.626", "Si -1.936 6.799 9.626", "Si 1.914 2.717 11.548", "Si -0.011 9.523 11.548", "Si 3.839 5.439 13.472", "Si 1.914 1.356 13.472", "Si -1.936 2.718 15.397", "Si 3.839 4.078 15.397", "Si -0.010 5.439 17.322", "Si 5.764 6.801 17.322", "Si 1.913 2.728 7.717", "Si -0.012 9.512 7.717", "Si 3.838 5.440 9.626", "Si 1.913 1.355 9.626", "Si -1.936 2.718 11.548", "Si 3.838 4.078 11.548", "Si -0.011 5.439 13.473", "Si 5.763 6.801 13.472", "Si 1.914 8.162 15.396", "Si -0.011 4.079 15.397", "Si -3.860 5.440 17.321", "Si 1.914 6.800 17.321", "Si 1.913 8.172 7.717", "Si -0.012 4.067 7.717", "Si -3.861 5.440 9.626", "Si 1.913 6.799 9.626", "Si -1.936 8.162 11.548", "Si -3.861 4.078 11.548", "Si 7.688 5.439 13.471", "Si -1.936 6.801 13.472", "Si 1.914 2.718 15.397", "Si -0.011 9.523 15.396", "Si 3.839 5.439 17.322", "Si 1.914 1.357 17.322", "Si -1.937 2.728 7.717", "Si 3.838 4.068 7.717", "Si -0.011 5.440 9.626", "Si 5.763 6.800 9.626", "Si 1.914 8.162 11.548", "Si -0.011 4.078 11.548", "Si -3.861 5.439 13.472", "Si 1.914 6.801 13.472", "Si -1.935 8.162 15.397", "Si -3.860 4.079 15.397", "Si 7.689 5.440 17.320", "Si -1.935 6.801 17.322", "H -1.936 7.305 6.500", "H -3.862 4.935 6.500", "H 1.913 1.861 6.501", "H -0.012 10.379 6.500", "H 1.913 7.305 6.500", "H -0.012 4.935 6.501", "H -1.936 1.861 6.501", "H 3.838 4.935 6.501", "Si 1.914 8.162 19.245", "Si -0.010 4.079 19.248", "Si -3.860 5.440 21.171", "Si 1.915 6.800 21.169", "Si -1.934 8.161 23.096", "Si -3.860 4.079 23.096", "Si 7.689 5.441 25.011", "Si -1.935 6.800 25.022", "Si 1.916 2.719 26.953", "Si -0.009 9.522 26.929", "Si 3.842 5.436 28.877", "Si 1.915 1.363 28.883", "Si -1.944 2.722 30.797", "Si 3.851 4.063 30.800", "Si -1.935 8.162 19.246", "Si -3.860 4.079 19.246", "Si 7.689 5.440 21.167", "Si -1.935 6.800 21.171", "Si 1.915 2.718 23.099", "Si -0.010 9.523 23.089", "Si 3.841 5.439 25.023", "Si 1.915 1.358 25.025", "Si -1.938 2.720 26.947", "Si 3.841 4.078 26.949", "Si -0.011 5.435 28.881", "Si 5.762 6.803 28.871", "Si 1.909 8.163 30.771", "Si -0.017 4.080 30.818", "Si -1.935 2.718 19.246", "Si 3.840 4.079 19.247", "Si -0.010 5.439 21.173", "Si 5.764 6.801 21.171", "Si 1.915 8.162 23.092", "Si -0.010 4.079 23.099", "Si -3.861 5.440 25.021", "Si 1.915 6.799 25.016", "Si -1.934 8.160 26.947", "Si -3.862 4.082 26.947", "Si 7.690 5.448 28.841", "Si -1.933 6.797 28.873", "Si 1.913 2.721 30.821", "Si -0.007 9.532 30.751", "Si 1.915 2.718 19.247", "Si -0.010 9.523 19.244", "Si 3.840 5.439 21.172", "Si 1.915 1.357 21.173", "Si -1.935 2.718 23.096", "Si 3.840 4.078 23.097", "Si -0.010 5.439 25.026", "Si 5.764 6.802 25.021", "Si 1.916 8.160 26.937", "Si -0.010 4.077 26.953", "Si -3.863 5.441 28.875", "Si 1.915 6.795 28.858", "Si -1.920 8.156 30.798", "Si -3.868 4.080 30.800", "Si -0.016 5.416 32.767", "Si -1.931 1.365 32.726", "Si 1.970 8.216 34.485", "Si 0.027 4.072 34.738", "Si -3.828 5.177 36.768", "Si 1.849 7.325 36.621", "Si -3.853 5.446 32.722", "Si 1.914 6.763 32.666", "Si -2.017 8.195 34.639", "Si -3.829 4.114 34.658", "Si 0.054 10.661 36.359", "Si -2.172 6.932 36.632", "Si -0.839 9.582 38.281", "Si 3.836 5.439 32.712", "Si 1.926 1.373 32.760", "Si -1.928 2.738 34.653", "Si 3.776 4.157 34.702", "Si 0.058 5.795 36.368", "Si -1.783 1.261 36.507", "Si -0.927 5.861 38.452", "Si -0.009 0.020 32.652", "Si -1.951 6.802 32.733", "Si 1.923 2.638 34.775", "Si -0.028 9.418 34.446", "Si 3.695 5.748 36.577", "Si -5.761 6.617 36.711", "Si -0.884 2.389 38.343", "Si 3.460 3.811 37.837", "Ti -5.907 4.203 38.712", "Ti -2.708 4.162 39.197", "Si 3.177 4.163 40.140", "Si -0.045 4.115 39.810", "Ti -4.298 4.145 41.910", "Ti -1.010 4.147 42.243", "Si 5.409 4.145 40.952", "Si 4.766 4.153 43.231", "Si 1.624 4.154 42.867", "Si 0.838 9.595 41.258", "Si -0.685 9.585 44.054", "Si -5.241 4.147 44.416", "Ti 1.734 5.842 38.792", "Ti 5.031 5.885 39.145", "Si -4.489 6.006 39.908", "Si -0.051 0.528 39.714", "Ti 3.397 5.990 41.942", "Ti 6.713 5.953 42.242", "Si -2.392 5.982 40.961", "Si -2.950 5.960 43.251", "Si -6.068 5.946 42.853", "Si 0.809 5.967 41.312", "Si -0.700 5.972 44.057", "Si 2.452 5.966 44.427", "Ti 1.697 2.385 38.980", "Ti -2.565 7.814 39.154", "Si 3.210 7.746 39.802", "Si 0.053 7.771 39.653", "Ti -4.312 7.763 41.951", "Ti -0.957 7.783 42.200", "Si -2.394 2.307 40.921", "Si -2.949 2.338 43.232", "Si 1.637 7.789 42.833", "Si 0.769 2.312 41.362", "Si -0.705 2.331 44.064", "Si 2.441 2.332 44.429", "Ti -2.641 4.148 45.071", "Ti 0.670 4.152 45.345", "Si -1.275 9.592 46.350", "Si 3.281 4.152 45.997", "Ti -0.986 4.150 48.174", "Ti 2.315 4.150 48.453", "Si 0.960 9.592 47.187", "Si 0.353 9.594 49.489", "Si 4.948 4.151 49.139", "Si -3.594 4.150 47.578", "Ti 0.708 4.150 51.285", "Ti 3.945 4.150 51.566", "Si -5.113 4.150 50.340", "Si -5.576 4.150 52.676", "Si -1.013 9.594 52.303", "Si -1.942 4.149 50.745", "Si -3.331 4.150 53.500", "Si -0.195 4.150 53.872", "Ti 5.056 5.967 45.069", "Ti 0.673 0.514 45.343", "Si -1.281 5.969 46.355", "Si -4.418 5.962 45.999", "Ti 6.713 5.965 48.174", "Ti -5.383 5.964 48.455", "Si 0.956 5.967 47.187", "Si 0.351 5.966 49.490", "Si -2.754 5.965 49.140", "Si 4.107 5.963 47.577", "Ti 0.708 0.521 51.285", "Ti -3.752 5.963 51.568", "Si 2.586 5.966 50.338", "Si 2.124 5.965 52.676", "Si -1.013 5.965 52.303", "Si 5.756 5.965 50.746", "Si 4.368 5.965 53.500", "Si -0.195 0.521 53.872", "Ti -2.647 7.779 45.061", "Ti 0.677 7.780 45.339", "Si -1.287 2.333 46.361", "Si 3.283 7.781 45.998", "Ti -0.986 7.781 48.173", "Ti 2.317 7.780 48.454", "Si 0.953 2.332 47.187", "Si 0.351 2.336 49.490", "Si -2.751 2.336 49.141", "Si -3.595 7.779 47.579", "Ti 0.707 7.780 51.285", "Ti 3.947 7.779 51.566", "Si 2.587 2.335 50.339", "Si 2.124 2.336 52.676", "Si -1.013 2.336 52.303", "Si -1.943 7.779 50.749", "Si -3.331 7.780 53.500", "Si -0.195 7.780 53.872"], "doped": ["Si -1.937 8.172 7.720", "Si -3.861 4.068 7.720", "Si 7.688 5.440 9.628", "Si -1.936 6.799 9.629", "Si 1.909 2.721 11.551", "Si -0.015 9.527 11.552", "Si 3.831 5.448 13.476", "Si 1.907 1.365 13.478", "Si -1.946 2.730 15.401", "Si 3.828 4.092 15.403", "Si -0.024 5.457 17.328", "Si 5.750 6.818 17.329", "Si 1.913 2.728 7.720", "Si -0.012 9.512 7.720", "Si 3.838 5.440 9.629", "Si 1.913 1.355 9.629", "Si -1.940 2.721 11.551", "Si 3.834 4.082 11.553", "Si -0.018 5.448 13.477", "Si 5.756 6.809 13.478", "Si 1.904 8.174 15.401", "Si -0.021 4.092 15.404", "Si -3.874 5.457 17.327", "Si 1.901 6.818 17.328", "Si 1.913 8.172 7.720", "Si -0.012 4.067 7.720", "Si -3.861 5.440 9.629", "Si 1.913 6.799 9.629", "Si -1.940 8.165 11.551", "Si -3.865 4.082 11.553", "Si 7.681 5.448 13.475", "Si -1.943 6.809 13.478", "Si 1.904 2.730 15.402", "Si -0.021 9.536 15.402", "Si 3.826 5.457 17.327", "Si 1.901 1.374 17.330", "Si -1.937 2.728 7.720", "Si 3.838 4.068 7.720", "Si -0.011 5.440 9.629", "Si 5.763 6.800 9.629", "Si 1.909 8.165 11.551", "Si -0.015 4.083 11.553", "Si -3.868 5.448 13.476", "Si 1.907 6.809 13.477", "Si -1.946 8.174 15.402", "Si -3.871 4.092 15.403", "Si 7.675 5.457 17.325", "Si -1.949 6.818 17.329", "H -1.936 7.305 6.503", "H -3.862 4.935 6.503", "H 1.913 1.861 6.503", "H -0.012 10.379 6.503", "H 1.913 7.305 6.503", "H -0.012 4.935 6.504", "H -1.936 1.861 6.503", "H 3.838 4.935 6.503", "Si 1.898 8.183 19.251", "Si -0.027 4.101 19.256", "Si -3.880 5.466 21.179", "Si 1.895 6.827 21.178", "Si -1.957 8.192 23.105", "Si -3.883 4.110 23.106", "Si 7.663 5.476 25.020", "Si -1.960 6.835 25.033", "Si 1.888 2.758 26.968", "Si -0.037 9.562 26.940", "Si 3.810 5.479 28.884", "Si 1.883 1.408 28.905", "Si -1.976 2.771 30.802", "Si 3.819 4.110 30.807", "Si -1.952 8.183 19.253", "Si -3.877 4.101 19.254", "Si 7.669 5.466 21.174", "Si -1.955 6.827 21.181", "Si 1.892 2.749 23.110", "Si -0.033 9.554 23.099", "Si 3.815 5.474 25.030", "Si 1.889 1.393 25.039", "Si -1.967 2.760 26.954", "Si 3.813 4.118 26.958", "Si -0.040 5.479 28.890", "Si 5.730 6.847 28.879", "Si 1.874 8.213 30.785", "Si -0.051 4.129 30.828", "Si -1.952 2.740 19.253", "Si 3.823 4.100 19.255", "Si -0.030 5.465 21.180", "Si 5.744 6.828 21.180", "Si 1.892 8.192 23.101", "Si -0.033 4.110 23.109", "Si -3.886 5.476 25.030", "Si 1.890 6.835 25.027", "Si -1.962 8.200 26.958", "Si -3.891 4.123 26.958", "Si 7.658 5.492 28.851", "Si -1.963 6.841 28.886", "Si 1.879 2.770 30.846", "Si -0.042 9.584 30.765", "Si 1.898 2.739 19.255", "Si -0.027 9.545 19.252", "Si 3.820 5.465 21.179", "Si 1.895 1.384 21.183", "Si -1.958 2.749 23.104", "Si 3.817 4.109 23.106", "Si -0.035 5.474 25.035", "Si 5.738 6.837 25.031", "Si 1.888 8.200 26.947", "Si -0.038 4.116 26.964", "Si -3.894 5.486 28.887", "Si 1.884 6.841 28.872", "Si -1.952 8.202 30.811", "Si -3.901 4.129 30.813", "Si -0.052 5.466 32.777", "Si -1.972 1.427 32.733", "Si 1.938 8.247 34.507", "Si -0.019 4.125 34.751", "Si -3.854 5.234 36.807", "Si 1.839 7.385 36.663", "Si -3.889 5.499 32.735", "Si 1.882 6.808 32.676", "Si -2.056 8.258 34.655", "Si -3.889 4.184 34.678", "Si 0.007 10.709 36.356", "Si -2.195 6.991 36.643", "Si -0.865 9.552 38.244", "Si 3.805 5.489 32.713", "Si 1.890 1.424 32.794", "Si -1.988 2.797 34.665", "Si 3.739 4.229 34.707", "Si 0.037 5.864 36.363", "Si -1.833 1.285 36.483", "Si -0.950 5.866 38.438", "Si -0.046 0.076 32.667", "Si -1.986 6.856 32.752", "Si 1.888 2.712 34.809", "Si -0.050 9.460 34.448", "Si 3.625 5.716 36.633", "Si -5.804 6.657 36.734", "Si -1.038 2.368 38.362", "Si 3.329 3.717 37.853", "Ti -5.927 4.092 38.731", "Ti -2.712 4.189 39.208", "Si 3.161 4.109 40.115", "Si -0.078 4.132 39.806", "Ti -4.311 4.143 41.897", "Ti -0.996 4.121 42.233", "Si 5.402 4.143 40.947", "Si 4.755 4.136 43.223", "Si 1.630 4.146 42.868", "Si 0.838 9.562 41.256", "Si -0.691 9.578 44.050", "Si -5.243 4.134 44.419", "Ti 1.714 5.850 38.792", "Ti 5.024 5.893 39.156", "Si -4.527 6.006 39.896", "Si -0.157 0.428 39.749", "Ti 3.390 5.965 41.929", "Ti 6.720 5.951 42.235", "Si -2.412 5.967 40.962", "Si -2.959 5.948 43.251", "Si -6.062 5.931 42.842", "Si 0.805 5.959 41.310", "Si -0.704 5.953 44.052", "Si 2.452 5.957 44.433", "Pt 1.399 2.192 38.965", "Ti -2.584 7.819 39.154", "Si 3.203 7.720 39.781", "Si 0.036 7.750 39.665", "Ti -4.307 7.746 41.952", "Ti -0.973 7.767 42.201", "Si -2.417 2.305 40.923", "Si -2.958 2.323 43.231", "Si 1.627 7.769 42.833", "Si 0.746 2.304 41.419", "Si -0.709 2.321 44.062", "Si 2.445 2.317 44.426", "Ti -2.648 4.137 45.063", "Ti 0.669 4.137 45.344", "Si -1.282 9.582 46.347", "Si 3.281 4.139 45.998", "Ti -0.988 4.144 48.171", "Ti 2.315 4.142 48.450", "Si 0.955 9.584 47.184", "Si 0.351 9.588 49.487", "Si 4.944 4.145 49.140", "Si -3.595 4.141 47.580", "Ti 0.707 4.148 51.282", "Ti 3.943 4.147 51.567", "Si -5.113 4.144 50.339", "Si -5.576 4.150 52.676", "Si -1.013 9.594 52.304", "Si -1.943 4.147 50.748", "Si -3.331 4.150 53.500", "Si -0.195 4.150 53.872", "Ti 5.048 5.955 45.060", "Ti 0.671 0.504 45.339", "Si -1.288 5.959 46.353", "Si -4.419 5.953 45.998", "Ti 6.711 5.956 48.172", "Ti -5.384 5.956 48.451", "Si 0.951 5.959 47.185", "Si 0.348 5.960 49.489", "Si -2.755 5.959 49.141", "Si 4.103 5.955 47.579", "Ti 0.706 0.517 51.282", "Ti -3.754 5.961 51.568", "Si 2.584 5.960 50.338", "Si 2.124 5.965 52.676", "Si -1.013 5.965 52.304", "Si 5.756 5.961 50.748", "Si 4.368 5.965 53.500", "Si -0.195 0.521 53.872", "Ti -2.642 7.768 45.063", "Ti 0.671 7.769 45.330", "Si -1.288 2.321 46.360", "Si 3.278 7.771 45.998", "Ti -0.988 7.773 48.173", "Ti 2.315 7.773 48.451", "Si 0.953 2.322 47.185", "Si 0.350 2.329 49.488", "Si -2.755 2.329 49.140", "Si -3.594 7.771 47.577", "Ti 0.706 7.777 51.283", "Ti 3.947 7.775 51.567", "Si 2.586 2.329 50.338", "Si 2.124 2.336 52.676", "Si -1.013 2.336 52.304", "Si -1.944 7.776 50.751", "Si -3.331 7.780 53.500", "Si -0.195 7.780 53.872"]}, "notes_on_the_results": {"warnings": ["At the interface r²SCAN puts Pt 0.50 eV lower in place of Si, so the main values aren't those of its lowest site.", "In r²SCAN a site in the third atomic layer of C49-TiSi₂ is only 0.10 eV over the interface's lowest and gives a shift of +0.17 eV, so the shift hangs on which is taken.", "Inside C49-TiSi₂, r²SCAN puts Pt 1.73 eV lower in place of Si, so the main value from there isn't counted from its lowest site."]}, "run_times": ["r²SCAN relaxation in our DFT code, 26 runs (230 to 231 atoms): 351 to 950 s each on 16 vCPUs (AMD EPYC).", "search of the dopant's sites with the learned potential PET-MAD (230 atoms): 965 s on 16 vCPUs (Intel Xeon).", "r²SCAN single point in our DFT code, 24 runs (2 to 231 atoms): 3 to 981 s each on 16 vCPUs (AMD EPYC).", "r²SCAN single point in our DFT code, 4 runs (230 to 460 atoms): 280 to 506 s each on 32 vCPUs (AMD EPYC).", "HSE06 single point in our DFT code, 5 runs (230 atoms): 416 to 632 s each on 60 vCPUs (AMD EPYC, Intel Xeon).", "HSE06 single point in our DFT code, 5 runs (230 atoms): 203 to 306 s each on 32 vCPUs (AMD EPYC).", "HSE06 single point in our DFT code (2 atoms): 7 s on 16 vCPUs (AMD EPYC).", "HSE06 single point in our DFT code (6 atoms): 89 s on 16 vCPUs (AMD EPYC).", "r²SCAN relaxation in our DFT code, 3 runs (460 atoms): 518 to 752 s each on 32 vCPUs (AMD EPYC).", "r²SCAN band edges of a bulk crystal in our DFT code, 2 runs (2 atoms): 5 s each on 16 vCPUs (AMD EPYC).", "HSE06 band edges of a bulk crystal in our DFT code (2 atoms): 7 s on 16 vCPUs (AMD EPYC)."]}